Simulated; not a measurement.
{"formula": "Ca5AuZn4", "space_group": "P4/mmm", "property": "Mössbauer parameters", "of": {"nucleus": "197Au"}, "method": {"name": "r²SCAN", "program": "dft", "known_error": "Those of linear gold(I) were 11 to 38% too small, and those of square-planar gold(III) up to 1.9 mm/s off, most of all where the measured one is near zero."}, "notes": ["Spin–orbit coupling is left out, which can move the gradients at and beside Au. In our tests it moved some heavy elements' by next to nothing, and Bi's in Bi₂Se₃ by over half.", "The line was fitted to shifts from −1.47 to +2.45 mm/s, so one outside that range may be further off."], "values": {"sites": {"Au": {"isomer_shift_mm_per_s": null, "quadrupole_splitting_mm_per_s": -0.54, "Vzz_1e21_V_per_m2": -5.13, "asymmetry": 0, "Vzz_axis": "along c"}}}, "structure": {"cell": {"a": 3.646, "c": 18.203}, "sites": [["Ca", "1a", 0, 0, 0], ["Ca", "2g", 0, 0, 0.2008], ["Ca", "2g", 0, 0, 0.4029], ["Au", "1d", 0.5, 0.5, 0.5], ["Zn", "2h", 0.5, 0.5, 0.1007], ["Zn", "2h", 0.5, 0.5, 0.2996]], "relaxed_in": "r²SCAN", "starting_structure": "a calculated one from the Alexandria database"}, "ground_state": {"method": "r²SCAN", "program": "dft", "energy_above_hull_meV_per_atom": 50, "magnetic_order": "none"}, "notes_on_the_results": {"notes": ["The parameters are for atoms at rest. Velocities are for the γ ray of 77.3 keV. The splitting has the sign of eQVzz, for the ground level's tabulated quadrupole moment Q of +547 mb (Stone, IAEA, INDC(NDS)-0833, 2021).", "At Au the isomer shift comes out as +6.46 mm/s.", "By Löwdin's projections in the DFT code, Au's d orbitals hold 9.71 electrons, and dxy + dx²−y² − (dxz + dyz)/2 − dz² is 0.00, with z along the axis of Vzz. These counts move charge from anions to cations, so they compare only between sites with like neighbours, and to about 0.03 electron. A positive imbalance makes Vzz more positive, but uneven p orbitals, which aren't counted, often outweigh it.", "The isomer shift is against a source in Pt, from the density at the nucleus by a straight line that is fitted to the measured shifts of 12 sites. It misses those by nearly a fifth of their range, so the shift isn't given as a value."]}, "run_times": {"this_property": ["r²SCAN single point with electric field gradients (10 atoms, 1,734 k-points): 2.9 min on 4 vCPUs (Intel Xeon).", "r²SCAN single point with electric field gradients on a coarser k-mesh as a check (10 atoms, 784 k-points): 62 s on 4 vCPUs (Intel Xeon).", "r²SCAN single point (10 atoms, 392 k-points): 32 s on 4 vCPUs (AMD EPYC).", "Together these used 18 vCPU-minutes."]}}